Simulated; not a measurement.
{"formula": "CaZn3Sn4O12", "space_group": "Im-3", "property": "Mössbauer parameters", "of": {"nucleus": "119Sn"}, "method": {"name": "r²SCAN", "program": "dft", "known_error": "In our tests its isomer shifts missed 27 measured ones by 0.12 mm/s on average, and its splittings were typically a quarter off, and too large for tin(II)."}, "notes": ["The parameters are for atoms at rest. Velocities are for the γ ray of 23.87 keV. The splitting has the sign of eQVzz, for the excited level's tabulated quadrupole moment Q of −132 mb (Stone, IAEA, INDC(NDS)-0833, 2021).", "The isomer shift is against CaSnO₃ or SnO₂, from the density at the nucleus by a straight line that is fitted to the measured shifts of 27 sites. How well it ranks similar crystals hasn't been tested.", "Spin–orbit coupling is left out, which can move the gradients at and beside Sn. In our tests it moved some heavy elements' by next to nothing, and Bi's in Bi₂Se₃ by over half.", "The remaining notes are on the crystal's structure and ground state.", "The gap of an oxide of Zn, Cd, In or tetravalent Sn in r²SCAN is often half the real one."], "structure": {"cell": {"a": 7.718}, "sites": [["Ca", "2a", 0, 0, 0], ["Zn", "6b", 0, 0.5, 0.5], ["Sn", "8c", 0.25, 0.25, 0.25], ["O", "24g", 0, 0.1765, 0.3051]], "relaxed_in": "r²SCAN", "starting_structure": "a calculated one from the Open Quantum Materials Database"}, "values": {"sites": {"Sn": {"isomer_shift_mm_per_s": 0.04, "quadrupole_splitting_mm_per_s": 0.08, "Vzz_1e21_V_per_m2": -0.92, "asymmetry": 0, "Vzz_axis": "along ⟨111⟩"}}}, "ground_state": {"method": "r²SCAN", "program": "dft", "energy_above_hull_meV_per_atom": 73, "magnetic_order": "none"}, "notes_on_the_results": {"notes": ["By Löwdin's projections, Sn's valence shell holds 0.81 s and 1.54 p electrons, of which the p orbital along the axis of Vzz holds 0.52 electrons, and the two across it 0.51 each on average. These counts move charge from anions to cations, so they compare only between sites with like neighbours, and to about 0.03 electron. In our tests an imbalance of under 0.2 electron followed the gradient poorly. In a few test crystals an s electron was worth about +3.6 mm/s of shift, and a p electron −0.4."]}, "run_times": {"this_property": ["r²SCAN single point with electric field gradients (20 atoms, 6×6×6 k-mesh): 11 s on 4 vCPUs (AMD EPYC).", "r²SCAN single point (20 atoms, 6×6×6 k-mesh): 15 s on 4 vCPUs (AMD EPYC).", "Together these used 1.7 vCPU-minutes."]}}